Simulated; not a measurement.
{"material": "amorphous Al₆₂Hf₃₈ oxide", "family": "amorphous high-κ oxides", "design": {"base": "Hf", "second": "Al", "second_percent": 62, "third": null, "third_percent": 0, "fourth": null, "fourth_percent": 0, "nitrogen": 0}, "nominal_atomic_percent": {"Al": 23.05, "Hf": 14.13, "O": 62.83}, "method": "One cell of this glass, which learned potentials quenched from the melt and DFT then relaxed. One cell's values scatter about the glass's. Springs kept the hot anions from pairing. So fast a quench leaves more disorder than a real glass has, and the composition may really crystallise or unmix. VASP then calculated the cells in r²SCAN+rVV10 at one k-point, without spin. A cell counts as relaxed if no force is over 0.15 eV/Å. A learned potential proposes how the ions follow a strain or a field, and directions in which it slides are pinned. That can leave one cell's modulus a fifth too high. The moduli are Voigt's averages, an upper bound. Neighbours are counted within 1.32 times the cation's usual distance to its three nearest anions, and their means are over the cations. The mean bond length averages each kind of bond's median. The formation energy is from the elements' crystals and molecules, whose runs had their own cutoff and k-meshes, with no correction. The electrons' responses are plain r²SCAN's. The spectrum is of independent electrons on a finer mesh, with the empty bands raised by HSE06's shift. Tauc's line is fitted where α is 30,000 to 200,000 per cm, and no gap is given where it ends well below the cells' lowest transitions. The index is at 633 nm, from ε∞ in a finite field, with that spectrum's dispersion.", "check_against_measurements": {"summary": "Against measurements on dense films and bulk glasses of oxides and oxynitrides, this method's mean error, and its root-mean-square error in a change, were: density 1% low and 5% (45 cases); Young's modulus 18% low and 21% (29 cases); index 1% high and 3% (34 cases); dielectric constant κ 3% low and 37% (76 cases); Tauc gap 13% low and 23% (31 cases, and 1 with no value). Over amorphous materials of all sorts, they were 1% high and 2% for 50 bond lengths, and 1% high and 13% for 53 coordination numbers. No formation energy or thermal conductivity was compared.", "properties": {"density": {"bar": "met", "least_change_taken_as_resolved": "12%"}, "Young's modulus": {"bar": "missed, with an error in a change of 21% (23% among films), against a bar of 11% and 64% for predicting no change", "least_change_taken_as_resolved": "26%"}, "refractive index": {"bar": "missed, with an error in a change of 4.1% among films, against a bar of 3.5% and 19% for predicting no change", "least_change_taken_as_resolved": "7%"}, "dielectric constant κ": {"bar": "missed, with an error in a change of 37% (45% among films), against a bar of 15% and 90% for predicting no change", "least_change_taken_as_resolved": "57%"}, "Tauc gap": {"bar": "missed, with an error in a change of 23%, against a bar of 9% and 39% for predicting no change", "least_change_taken_as_resolved": "26%"}, "mean bond length": {"bar": "missed, with an error in a change of 2.7% among films, against a bar of 2% and 22% for predicting no change", "least_change_taken_as_resolved": "4%"}, "mean coordination number": {"bar": "missed, with an error in a change of 13% (15% among films), against a bar of 10% and 69% for predicting no change", "least_change_taken_as_resolved": "17%"}}}, "atoms_in_the_cell": {"Al": 22, "Hf": 14, "O": 61}, "density_g_per_cm3": 6.089, "youngs_modulus_gpa": 164.871, "mean_coordination": 5.194, "mean_bond_length_angstrom": 1.943, "formation_energy_ev_per_atom": -3.426, "static_dielectric_constant": 11.519, "refractive_index": 1.866, "tauc_gap_ev": 5.606, "bulk_modulus_gpa": 136.534, "shear_modulus_gpa": 63.473, "electronic_dielectric_constant": 3.407, "hse06_gap_between_levels_at_gamma_ev": 5.486, "failures": [], "structure_from_the_learned_potential": {"cubic_cell_side_angstrom": 10.379, "positions_angstrom": {"Al": [[3.42, 0.288, 6.735], [8.197, 7.211, 10.023], [7.026, 4.805, 0.444], [4.01, 2.919, 5.583], [8.371, 8.966, 2.071], [3.658, 7.189, 2.13], [3.162, 5.866, 6.747], [8.93, 5.324, 7.588], [1.277, 1.775, 5.188], [9.196, 3.717, 4.865], [1.66, 5.22, 2.053], [9.823, 3.466, 1.846], [3.014, 5.917, 9.6], [5.507, 3.401, 8.793], [0.563, 6.55, 5.235], [9.625, 9.427, 4.475], [6.11, 3.534, 3.125], [8.023, 1.471, 3.484], [0.595, 6.874, 8.389], [3.976, 4.357, 1.066], [2.338, 2.185, 2.651], [0.808, 7.755, 1.122]], "Hf": [[8.399, 6.166, 3.094], [6.485, 10.362, 9.95], [5.846, 7.228, 8.111], [8.71, 2.327, 9.11], [9.283, 9.649, 7.876], [2.263, 9.259, 4.007], [3.32, 1.376, 10.087], [6.487, 4.923, 5.754], [5.382, 8.01, 5.011], [6.69, 0.459, 6.158], [3.394, 8.761, 9.719], [0.122, 0.556, 0.456], [1.363, 3.412, 7.607], [5.217, 10.371, 2.632]], "O": [[9.855, 5.4, 4.318], [3.33, 0.428, 3.147], [10.234, 6.236, 6.804], [8.27, 0.8, 0.13], [3.734, 7.057, 8.303], [9.947, 9.022, 1.034], [1.106, 3.661, 2.481], [4.454, 8.33, 3.198], [8.869, 0.027, 3.086], [7.354, 6.195, 7.261], [6.172, 9.838, 4.37], [9.902, 2.6, 0.348], [3.45, 9.251, 5.622], [2.318, 4.905, 0.464], [1.108, 1.161, 1.965], [0.229, 3.021, 5.767], [0.462, 8.56, 7.885], [2.286, 6.455, 5.385], [3.581, 10.298, 8.401], [6.731, 6.241, 9.808], [7.662, 1.798, 5.16], [8.296, 4.204, 6.306], [3.065, 4.055, 6.59], [4.474, 10.206, 0.672], [2.122, 1.494, 6.696], [0.298, 6.311, 1.956], [3.366, 5.519, 2.574], [2.658, 2.525, 4.361], [7.489, 4.35, 3.922], [6.652, 6.637, 4.326], [6.11, 8.783, 6.736], [7.148, 3.599, 9.525], [8.72, 9.793, 5.978], [1.622, 7.397, 9.918], [0.797, 0.226, 4.557], [4.438, 4.549, 9.647], [1.87, 5.49, 8.177], [3.576, 2.622, 1.422], [5.244, 1.763, 9.482], [5.455, 8.763, 9.306], [8.07, 7.291, 1.38], [4.766, 1.305, 6.114], [5.605, 3.686, 7.096], [8.473, 4.659, 1.495], [0.572, 8.213, 4.628], [10.15, 0.889, 8.664], [7.969, 8.735, 9.145], [5.096, 3.798, 4.511], [8.71, 8.083, 3.617], [2.115, 2.574, 9.182], [4.011, 7.083, 0.448], [4.909, 6.355, 6.285], [9.257, 2.699, 3.324], [9.44, 6.329, 9.17], [6.778, 9.6, 1.498], [6.394, 1.8, 2.742], [7.429, 0.835, 8.056], [5.73, 4.405, 1.623], [9.832, 3.827, 8.285], [1.947, 10.166, 10.284], [2.162, 8.189, 2.197]]}}, "structure_relaxed_by_dft": {"cubic_cell_side_angstrom": 10.352, "positions_angstrom": {"Al": [[3.406, 0.293, 6.778], [8.187, 7.199, 9.987], [7.015, 4.814, 0.427], [4.038, 2.942, 5.613], [8.316, 8.959, 2.042], [3.651, 7.184, 2.138], [3.157, 5.873, 6.738], [8.904, 5.277, 7.583], [1.279, 1.762, 5.161], [9.157, 3.698, 4.845], [1.67, 5.182, 2.092], [9.807, 3.495, 1.825], [3.002, 5.877, 9.594], [5.432, 3.353, 8.799], [0.559, 6.537, 5.233], [9.61, 9.44, 4.418], [6.082, 3.544, 3.098], [8.001, 1.487, 3.436], [0.593, 6.82, 8.378], [4.009, 4.386, 1.089], [2.433, 2.21, 2.673], [0.8, 7.721, 1.117]], "Hf": [[8.378, 6.164, 3.088], [6.386, 0.022, 9.923], [5.847, 7.213, 8.103], [8.641, 2.313, 9.09], [9.24, 9.602, 7.817], [2.289, 9.17, 4.049], [3.156, 1.329, 10.244], [6.472, 4.899, 5.745], [5.387, 7.995, 5.023], [6.662, 0.479, 6.124], [3.361, 8.717, 9.671], [0.092, 0.524, 0.381], [1.359, 3.391, 7.58], [5.176, 0.019, 2.636]], "O": [[9.825, 5.397, 4.319], [3.294, 0.426, 3.203], [10.234, 6.149, 6.796], [8.214, 0.77, 0.118], [3.72, 7.032, 8.273], [9.913, 8.989, 1.034], [1.115, 3.611, 2.511], [4.403, 8.321, 3.24], [8.869, 0.062, 3.007], [7.35, 6.172, 7.235], [6.153, 9.828, 4.354], [9.83, 2.552, 0.378], [3.464, 9.221, 5.678], [2.327, 4.864, 0.503], [1.569, 1.296, 1.447], [0.214, 2.996, 5.739], [0.425, 8.493, 7.831], [2.295, 6.506, 5.368], [3.611, 10.315, 8.444], [6.721, 6.238, 9.77], [7.633, 1.813, 5.114], [8.264, 4.157, 6.309], [3.035, 4.068, 6.558], [4.364, 10.119, 0.719], [2.06, 1.438, 6.69], [0.301, 6.275, 1.97], [3.366, 5.519, 2.607], [2.676, 2.535, 4.392], [7.478, 4.34, 3.911], [6.652, 6.624, 4.33], [6.145, 8.773, 6.726], [7.1, 3.593, 9.495], [8.704, 9.822, 5.92], [1.602, 7.323, 9.896], [0.81, 0.264, 4.386], [4.438, 4.572, 9.631], [1.872, 5.457, 8.17], [3.737, 2.673, 1.538], [5.175, 1.764, 9.578], [5.441, 8.738, 9.296], [8.029, 7.281, 1.367], [4.738, 1.305, 6.115], [5.539, 3.644, 7.082], [8.465, 4.672, 1.47], [0.555, 8.222, 4.667], [10.097, 0.854, 8.662], [7.952, 8.691, 9.082], [5.094, 3.795, 4.5], [8.683, 8.095, 3.591], [2.186, 2.569, 9.121], [3.992, 7.046, 0.459], [4.91, 6.339, 6.278], [9.243, 2.703, 3.286], [9.412, 6.277, 9.155], [6.714, 9.588, 1.497], [6.373, 1.811, 2.715], [7.377, 0.853, 8.033], [5.753, 4.489, 1.637], [9.808, 3.784, 8.289], [1.817, 9.987, 10.092], [2.142, 8.173, 2.2]]}}, "run_times": ["melt and quench on the learned potential PET-MAD-S 1.6 (with VASP's single points, to correct its pressure), 2 runs (97 atoms): 5,755 to 5,774 s each on 4 vCPUs (Intel Xeon).", "r²SCAN+rVV10 relaxation in VASP, 6 runs (97 to 102 atoms): 198 to 741 s each on 16 vCPUs (AMD EPYC, Intel Xeon).", "r²SCAN response to a field in VASP, 4 runs (97 to 102 atoms): 584 to 1,551 s each on 16 vCPUs (AMD EPYC, Intel Xeon).", "r²SCAN+rVV10 force constants in VASP, 4 runs (97 to 102 atoms): 416 to 525 s each on 16 vCPUs (AMD EPYC, Intel Xeon).", "r²SCAN+rVV10 elastic constants in VASP, 6 runs (97 to 102 atoms): 603 to 1,373 s each on 16 vCPUs (AMD EPYC, Intel Xeon).", "HSE06 levels in VASP, 4 runs (97 to 102 atoms): 119 to 205 s each on 16 vCPUs (AMD EPYC).", "r²SCAN optical spectrum in VASP, 4 runs (97 to 102 atoms): 352 to 506 s each on 16 vCPUs (AMD EPYC, Intel Xeon).", "melt and quench on the learned potential PET-MAD-S 1.6, 4 runs (97 to 102 atoms): 4,999 to 9,044 s each on 4 vCPUs (AMD EPYC)."]}